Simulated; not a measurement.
{"formula": "MnAg2Au", "space_group": "I4/mmm", "property": "Mössbauer parameters", "of": {"nucleus": "197Au"}, "method": {"name": "r²SCAN", "program": "dft", "known_error": "Those of linear gold(I) were 11 to 38% too small, and those of square-planar gold(III) up to 1.9 mm/s off, most of all where the measured one is near zero. These runs use the DFT code's usual PAW data, as the ground state did."}, "notes": ["The hyperfine field rests on the calculated magnetic order, leaves out its orbital and dipolar parts, which can be as large, and isn't given as a value. It has hardly been tested at this nucleus, and may be several times off.", "Spin–orbit coupling is left out, which can move the gradients at and beside Au. In our tests it moved some heavy elements' by next to nothing, and Bi's in Bi₂Se₃ by over half.", "The gradients are those of the magnetic state, whose order, uneven filling of the orbitals or slight distortion can give a site a gradient or an asymmetry that the structure's symmetry forbids.", "A range runs over a site's atoms, which the magnetic state makes differ.", "The line was fitted to shifts from −1.47 to +2.45 mm/s, so one outside that range may be further off.", "The remaining notes are on the crystal's structure and ground state.", "A non-collinear magnetic order, of which none was calculated, may be lower.", "r²SCAN can give a metal moments that are too large, or that the real one lacks, and can choose the wrong order."], "caution": "The crystal's structure or ground state is in some doubt; see the notes after the results.", "values": {"sites": {"Au": {"isomer_shift_mm_per_s": null, "quadrupole_splitting_mm_per_s": {"from": -0.79, "to": -0.68}, "Vzz_1e21_V_per_m2": {"from": -7.05, "to": -6.15}, "asymmetry": {"from": 0.55, "to": 0.58}, "contact_hyperfine_field_T": null}}}, "structure": {"cell": {"a": 3.995, "c": 8.466}, "sites": [["Mn", "2a", 0, 0, 0], ["Ag", "4d", 0, 0.5, 0.25], ["Au", "2b", 0, 0, 0.5]], "relaxed_in": "r²SCAN", "starting_structure": "a calculated one from the Alexandria database"}, "ground_state": {"method": "r²SCAN", "program": "dft", "energy_above_hull_meV_per_atom": 71, "magnetic_order": "antiferromagnetic"}, "notes_on_the_results": {"notes": ["The parameters are for atoms at rest. Velocities are for the γ ray of 77.3 keV. The splitting has the sign of eQVzz, for the ground level's tabulated quadrupole moment Q of +547 mb (Stone, IAEA, INDC(NDS)-0833, 2021).", "At Au the isomer shift comes out as +2.65 mm/s.", "At Au, a coarser mesh of k-points changes the quadrupole splitting by 0.04 mm/s.", "At Au the calculation gives a contact hyperfine field of size 0.0 to 103.5 T.", "By Löwdin's projections in the DFT code, Au's d orbitals hold 9.76 electrons, and dxy + dx²−y² − (dxz + dyz)/2 − dz² is −0.01, with z along the axis of Vzz. These counts move charge from anions to cations, so they compare only between sites with like neighbours, and to about 0.03 electron. A positive imbalance makes Vzz more positive, but uneven p orbitals, which aren't counted, often outweigh it.", "The isomer shift is against a source in Pt, from the density at the nucleus by a straight line that is fitted to the measured shifts of 12 sites. It misses those by nearly a fifth of their range, so the shift isn't given as a value.", "The remaining notes are on the crystal's structure and ground state.", "In its magnetic order, a distortion strains the crystal by up to 0.2%, which is averaged out in the structure that is given."]}, "run_times": {"this_property": ["r²SCAN single point with electric field gradients (16 atoms, 768 k-points, spin-polarised): 5.2 min on 16 vCPUs (Intel Xeon).", "r²SCAN single point with electric field gradients on a coarser k-mesh as a check (16 atoms, 400 k-points, spin-polarised): 4.5 min on 16 vCPUs (Intel Xeon).", "r²SCAN single point (16 atoms, 1,152 k-points, spin-polarised): 2.6 min on 16 vCPUs (AMD EPYC).", "Together these used 3.3 vCPU-hours."]}}